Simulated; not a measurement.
{"formula": "ScTaO4", "space_group": "Pnc2", "property": "vacancy", "of": {"defect": "O vacancy", "site": ["O", "4c", 0.1862, 0.212, 0.2857], "charge": 0}, "method": {"name": "r²SCAN supercell, relaxed in a fixed cell", "program": "dft", "known_error": "In 25 pure metals the vacancy's energy was 0.3 eV from the measured one on average and up to 1.1 eV off, and O's in twelve oxides 0.8 eV and up to 1.9; no alloy or metallic compound was checked, and of magnetic compounds only two oxides, whose O vacancies were 0.3 and 0.9 eV too high."}, "notes": ["It is in a supercell of 96 atoms that repeats every 11.1 Å.", "In the compound the chemical potential of O is at most its element's, and wherever it is lower, the vacancy costs less by as much.", "Only the neutral defect was calculated, though in a crystal with a gap a charged one may cost less.", "An element's sites are numbered in the order in which the structure lists them.", "The values leave out spin–orbit coupling.", "The remaining notes are on the crystal's structure and ground state.", "In a wide-gap oxide of Ti, V, Nb, Ta, Mo or W, the gap in r²SCAN is typically 0 to 15% below the measured edge of absorption, by our tests."], "values": {"formation_energy_with_its_atom_put_in_its_element_eV": 6.78, "the_same_with_no_atom_moved_eV": 6.88, "element_as": "O₂ molecules", "change_of_net_moment_muB": 0.0}, "structure": {"cell": {"a": 5.141, "b": 4.781, "c": 5.686}, "sites": [["Sc", "2a", 0, 0, 0], ["Ta", "2b", 0.5, 0, 0.354], ["O", "4c", 0.1862, 0.212, 0.2857], ["O", "4c", 0.342, 0.738, 0.5638]], "relaxed_in": "r²SCAN", "starting_structure": "a calculated one from the Alexandria database"}, "ground_state": {"method": "r²SCAN", "program": "dft", "energy_above_hull_meV_per_atom": 17, "magnetic_order": "none"}, "notes_on_the_results": {"notes": ["Of the sites that DFT relaxed, the cheapest is O1.", "Relaxing moves the nearest atoms: 1 Ta by 0.05 Å outwards; 2 Sc by 0.01 Å outwards on average.", "The crystal's gap in r²SCAN is 4.15 eV, and the vacancy leaves 2.0 electrons in it, about 3.2 eV above the valence band.", "A learned potential (PET-OMat) gave DFT its first guesses, and found no other low minimum by pushing the atoms around this vacancy. Also relaxed: O2, 0.05 eV higher (its largest move is Ta's 0.17 Å and its highest filled level lies about 2.5 eV above the valence band).", "The remaining notes are on the crystal's structure and ground state.", "The crystal lies 17 meV per atom above another structure of this formula, one from the Materials Project in space group P2/c."]}, "run_times": {"this_property": ["The learned potential PET-OMat, relaxations of a supercell with a vacancy (95 atoms, 2 defect positions): 97 s on 16 vCPUs (AMD EPYC).", "r²SCAN relaxation in a fixed cell, 3 runs (4 k-points): from 23 s (96 atoms, 5 steps) to 53 s (95 atoms, 10 steps) on 16 vCPUs (AMD EPYC), summing to 2.0 min.", "r²SCAN single point, 8 runs (95 atoms): from 12 s (4 k-points) to 51 s (4 k-points, spin-polarised) on 16 vCPUs (AMD EPYC), summing to 4.5 min.", "r²SCAN single point, 2 runs (12 atoms): 5 s (32 k-points) and 6 s (128 k-points) on 4 vCPUs (AMD EPYC).", "Together these used 2.2 vCPU-hours.", "Its runs, timed or not, include those on the perfect crystal, but not any shared ones behind its element's energy."]}}